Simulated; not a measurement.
{"formula": "Cu2NiV3(PO4)6", "space_group": "P1", "property": "electric field gradients and quadrupole couplings", "method": {"name": "r²SCAN+U (U = 2.4 eV on Ni and 1 eV on V)", "program": "our DFT code", "known_error": "In our tests on 74 crystals, none a known magnet or with a U, 83 quadrupole couplings lay typically 10% from the measured ones, but small ones can be far off, and in four salts with nearly degenerate d orbitals Fe's Mössbauer splittings were mostly 1.6 to 3 times too large."}, "notes": ["The gradients are for atoms at rest. Vzz is the tensor's principal value of largest size. A coupling is the size of eQVzz/h, for the isotope's tabulated quadrupole moment Q (Stone, IAEA, INDC(NDS)-0833, 2021). A site's number counts its element's sites in the structure's order.", "The gradient at Ni is less sure than the known error says. In our repeats of gradients over 0.3 × 10²¹ V/m² that passed our other checks, our DFT code's and VASP's sizes differed by over a quarter at 17 of 48 sites of Ni and 12 of 44 of Ir, against 4% of all others.", "The gradients are those of the magnetic state, whose order, uneven filling of the orbitals or slight distortion can give a site a gradient or an asymmetry that the structure's symmetry forbids. Where it makes a site's atoms differ, the largest is given. An NQR line leaves out the hyperfine field of that order, which would split it.", "The remaining notes are on the crystal's structure and ground state.", "r²SCAN binds monovalent Cu in oxides too weakly against divalent Cu and the metal, by about 0.1 eV for each Cu atom in our test against measurement. So it makes Cu₂O unstable against CuO and Cu, though the real one is stable.", "r²SCAN+U can choose the wrong magnetic order, or give one to a crystal that really has none.", "With a U, an order of the d orbitals can distort a crystal far more than it really does."], "caution": "Some of these results are doubtful; see the notes after them.", "values": {"sites": {"Cu1": {"Vzz_1e21_V_per_m2": -23.2, "asymmetry": 0.09, "Vzz_axis": "at 88° to its shortest bond (to O)", "isotope": "63Cu", "quadrupole_coupling_size_MHz": 123, "highest_NQR_line_MHz": 61.7}, "Cu2": {"Vzz_1e21_V_per_m2": -21.4, "asymmetry": 0.19, "Vzz_axis": "at 84° to its shortest bond (to O)", "isotope": "63Cu", "quadrupole_coupling_size_MHz": 114, "highest_NQR_line_MHz": 57.2}, "Ni": {"Vzz_1e21_V_per_m2": 2.72, "asymmetry": 0.9, "isotope": "61Ni", "quadrupole_coupling_size_MHz": 10.6, "highest_NQR_line_MHz": 5.99}, "V1": {"Vzz_1e21_V_per_m2": -8.09, "asymmetry": 0.6, "isotope": "51V", "quadrupole_coupling_size_MHz": 10.2, "highest_NQR_line_MHz": 2.1}, "V2": {"Vzz_1e21_V_per_m2": -8.65, "asymmetry": 0.57, "isotope": "51V", "quadrupole_coupling_size_MHz": 10.9, "highest_NQR_line_MHz": 2.25}, "V3": {"Vzz_1e21_V_per_m2": -5.99, "asymmetry": 1.0, "isotope": "51V", "quadrupole_coupling_size_MHz": 7.54, "highest_NQR_line_MHz": 1.44}, "P1": {"Vzz_1e21_V_per_m2": -3.4, "asymmetry": 0.1}, "P2": {"Vzz_1e21_V_per_m2": 2.16, "asymmetry": 0.68}, "P3": {"Vzz_1e21_V_per_m2": -3.67, "asymmetry": 0.47}, "P4": {"Vzz_1e21_V_per_m2": -3.83, "asymmetry": 0.16}, "P5": {"Vzz_1e21_V_per_m2": -3.34, "asymmetry": 0.43}, "P6": {"Vzz_1e21_V_per_m2": -1.91, "asymmetry": 0.46}, "O1": {"Vzz_1e21_V_per_m2": 9.55, "asymmetry": 0.84, "isotope": "17O", "quadrupole_coupling_size_MHz": 5.91, "highest_NQR_line_MHz": 1.6}, "O2": {"Vzz_1e21_V_per_m2": 10.4, "asymmetry": 0.6, "isotope": "17O", "quadrupole_coupling_size_MHz": 6.42, "highest_NQR_line_MHz": 1.81}, "O3": {"Vzz_1e21_V_per_m2": 9.44, "asymmetry": 0.92, "isotope": "17O", "quadrupole_coupling_size_MHz": 5.84, "highest_NQR_line_MHz": 1.57}, "O4": {"Vzz_1e21_V_per_m2": 9.19, "asymmetry": 0.5, "isotope": "17O", "quadrupole_coupling_size_MHz": 5.69, "highest_NQR_line_MHz": 1.63}, "O5": {"Vzz_1e21_V_per_m2": 9.84, "asymmetry": 0.16, "isotope": "17O", "quadrupole_coupling_size_MHz": 6.09, "highest_NQR_line_MHz": 1.82}, "O6": {"Vzz_1e21_V_per_m2": 10.4, "asymmetry": 0.21, "isotope": "17O", "quadrupole_coupling_size_MHz": 6.44, "highest_NQR_line_MHz": 1.91}, "O7": {"Vzz_1e21_V_per_m2": -9.7, "asymmetry": 0.96, "isotope": "17O", "quadrupole_coupling_size_MHz": 6.01, "highest_NQR_line_MHz": 1.6}, "O8": {"Vzz_1e21_V_per_m2": 9.14, "asymmetry": 0.44, "isotope": "17O", "quadrupole_coupling_size_MHz": 5.66, "highest_NQR_line_MHz": 1.64}, "O9": {"Vzz_1e21_V_per_m2": 10.6, "asymmetry": 0.13, "isotope": "17O", "quadrupole_coupling_size_MHz": 6.59, "highest_NQR_line_MHz": 1.97}, "O10": {"Vzz_1e21_V_per_m2": 9.82, "asymmetry": 0.18, "isotope": "17O", "quadrupole_coupling_size_MHz": 6.08, "highest_NQR_line_MHz": 1.81}, "O11": {"Vzz_1e21_V_per_m2": 9.11, "asymmetry": 0.23, "isotope": "17O", "quadrupole_coupling_size_MHz": 5.64, "highest_NQR_line_MHz": 1.67}, "O12": {"Vzz_1e21_V_per_m2": 10.4, "asymmetry": 0.05, "isotope": "17O", "quadrupole_coupling_size_MHz": 6.42, "highest_NQR_line_MHz": 1.92}, "O13": {"Vzz_1e21_V_per_m2": 10.2, "asymmetry": 0.19, "isotope": "17O", "quadrupole_coupling_size_MHz": 6.33, "highest_NQR_line_MHz": 1.89}, "O14": {"Vzz_1e21_V_per_m2": 10.5, "asymmetry": 0.21, "isotope": "17O", "quadrupole_coupling_size_MHz": 6.5, "highest_NQR_line_MHz": 1.93}, "O15": {"Vzz_1e21_V_per_m2": 9.25, "asymmetry": 0.08, "isotope": "17O", "quadrupole_coupling_size_MHz": 5.73, "highest_NQR_line_MHz": 1.72}, "O16": {"Vzz_1e21_V_per_m2": 9.07, "asymmetry": 0.14, "isotope": "17O", "quadrupole_coupling_size_MHz": 5.61, "highest_NQR_line_MHz": 1.68}, "O17": {"Vzz_1e21_V_per_m2": 9.42, "asymmetry": 0.47, "isotope": "17O", "quadrupole_coupling_size_MHz": 5.83, "highest_NQR_line_MHz": 1.68}, "O18": {"Vzz_1e21_V_per_m2": 9.71, "asymmetry": 0.92, "isotope": "17O", "quadrupole_coupling_size_MHz": 6.01, "highest_NQR_line_MHz": 1.61}, "O19": {"Vzz_1e21_V_per_m2": 9.95, "asymmetry": 0.13, "isotope": "17O", "quadrupole_coupling_size_MHz": 6.16, "highest_NQR_line_MHz": 1.84}, "O20": {"Vzz_1e21_V_per_m2": 9.41, "asymmetry": 0.15, "isotope": "17O", "quadrupole_coupling_size_MHz": 5.82, "highest_NQR_line_MHz": 1.74}, "O21": {"Vzz_1e21_V_per_m2": 9.19, "asymmetry": 0.36, "isotope": "17O", "quadrupole_coupling_size_MHz": 5.69, "highest_NQR_line_MHz": 1.67}, "O22": {"Vzz_1e21_V_per_m2": 10.5, "asymmetry": 0.58, "isotope": "17O", "quadrupole_coupling_size_MHz": 6.49, "highest_NQR_line_MHz": 1.84}, "O23": {"Vzz_1e21_V_per_m2": 9.24, "asymmetry": 0.97, "isotope": "17O", "quadrupole_coupling_size_MHz": 5.72, "highest_NQR_line_MHz": 1.52}, "O24": {"Vzz_1e21_V_per_m2": 9.53, "asymmetry": 1.0, "isotope": "17O", "quadrupole_coupling_size_MHz": 5.9, "highest_NQR_line_MHz": 1.56}}}, "structure": {"cell": {"a": 8.217, "b": 8.256, "c": 8.513, "alpha": 92.46, "beta": 117.81, "gamma": 118.17}, "sites": [["Cu", "1a", 0, 0, 0], ["Cu", "1a", 0.0042, 0.5032, 0.5056], ["Ni", "1a", 0.7255, 0.1405, 0.8647], ["V", "1a", 0.293, 0.8634, 0.1483], ["V", "1a", 0.2954, 0.3609, 0.6519], ["V", "1a", 0.7235, 0.649, 0.364], ["P", "1a", 0.2183, 0.9573, 0.7587], ["P", "1a", 0.2225, 0.4537, 0.9729], ["P", "1a", 0.4922, 0.7497, 0.5405], ["P", "1a", 0.5272, 0.2533, 0.4728], ["P", "1a", 0.7963, 0.5526, 0.0397], ["P", "1a", 0.8034, 0.0487, 0.2599], ["O", "1a", 0.024, 0.7559, 0.5951], ["O", "1a", 0.055, 0.2584, 0.9654], ["O", "1a", 0.182, 0.9541, 0.924], ["O", "1a", 0.1877, 0.4364, 0.7766], ["O", "1a", 0.1948, 0.6218, 0.0105], ["O", "1a", 0.1997, 0.1226, 0.6946], ["O", "1a", 0.3091, 0.5888, 0.5616], ["O", "1a", 0.3399, 0.0883, 0.2797], ["O", "1a", 0.373, 0.809, 0.3799], ["O", "1a", 0.3999, 0.3219, 0.5144], ["O", "1a", 0.4274, 0.9756, 0.8142], ["O", "1a", 0.4522, 0.5104, 0.1238], ["O", "1a", 0.5758, 0.0104, 0.1916], ["O", "1a", 0.5758, 0.5152, 0.8806], ["O", "1a", 0.5912, 0.6588, 0.4813], ["O", "1a", 0.6536, 0.2019, 0.6275], ["O", "1a", 0.6843, 0.9062, 0.7277], ["O", "1a", 0.6936, 0.4117, 0.4344], ["O", "1a", 0.8263, 0.8966, 0.3456], ["O", "1a", 0.8285, 0.3937, 0.0155], ["O", "1a", 0.8331, 0.5914, 0.2374], ["O", "1a", 0.8406, 0.0452, 0.1009], ["O", "1a", 0.9763, 0.7544, 0.0547], ["O", "1a", 0.9782, 0.2503, 0.4223]], "relaxed_in": "r²SCAN+U (U = 2.4 eV on Ni and 1 eV on V)", "starting_structure": "a calculated one from the Materials Project"}, "ground_state": {"method": "r²SCAN+U", "program": "our DFT code", "energy_above_hull_meV_per_atom": 52, "magnetic_order": "ferrimagnetic", "kind_of_order_is_decided_in_this_method": false}, "notes_on_the_results": {"notes": ["By Löwdin's projections, Cu1's d orbitals hold 9.23 electrons, and dxy + dx²−y² − (dxz + dyz)/2 − dz² is −0.69, with z along the axis of Vzz; Cu2's d orbitals hold 9.25 electrons, and dxy + dx²−y² − (dxz + dyz)/2 − dz² is −0.67, with z along the axis of Vzz. These counts move charge from anions to cations, so they compare only between sites with like neighbours, and to about 0.03 electron. A positive imbalance makes Vzz more positive, but uneven p orbitals, which aren't counted, often outweigh it.", "Where the asymmetry is near 1, Vzz's sign and axis say little.", "The remaining notes are on the crystal's structure and ground state.", "The crystal's relaxation began in space group R3 with 36 atoms in the primitive cell, and didn't keep that symmetry.", "The magnetic order is undecided, since the lowest states are too close to rank with confidence.", "The electrons with a U may settle in several states, and this is the lowest that a search found in this cell.", "The crystal has moments on Cu, which has no U, and in our tests on such compounds so narrow a gap in r²SCAN+U was typically a seventh of HSE06's."]}, "run_times": {"this_property": ["Our DFT code, r²SCAN+U single point with electric field gradients (36 atoms, 120 k-points, spin-polarised): 3.8 min on 16 vCPUs (AMD EPYC).", "Our DFT code, r²SCAN+U single point (36 atoms, 120 k-points, spin-polarised): 4.3 min on 16 vCPUs (AMD EPYC).", "Together these used 2.2 vCPU-hours."]}}